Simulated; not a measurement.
{"formula": "Sr2CePtO6", "space_group": "C2/m", "property": "spin–orbit splittings at the band edges", "method": {"name": "r²SCAN with spin–orbit coupling", "program": "dft", "known_error": "In our tests on 11 semiconductors with no atom heavier than tellurium, r²SCAN's split-off energies were typically 5% under the measured ones (in Carrier and Wei, arXiv:cond-mat/0403409), while its gaps are usually too narrow, and its spin splittings have had only one test against measurement (Sakano et al., arXiv:1205.3005)."}, "notes": ["The bands, and so the gap, were made self-consistent with spin–orbit coupling, with no atom moved.", "The crystal has an inversion, which with time reversal keeps every level twofold, so no band's spins are split.", "Coordinates of k are in the reciprocal axes of the conventional cell.", "The remaining notes are on the crystal's structure and ground state.", "In our tests on compounds of Rh, Ir, Pd, Pt or Au with oxygen or a halogen, the gap in r²SCAN was typically 30 to 50% narrower than HSE06's, which may itself be too wide.", "With spin–orbit coupling a gap in r²SCAN is usually too narrow, so it needn't be nearer the real one than the gap without."], "values": {"r²SCAN_gap_without_the_coupling_eV": 1.67, "r²SCAN_gap_with_the_coupling_eV": 1.46, "valence_top_at": "zone-boundary point k = (1, 0, 0)", "conduction_bottom_at": "zone-boundary point k = (1, 0, −0.5)", "valence_spin_splitting_meV": 0, "valence_spin_splitting_coefficient_α_eV_Å": 0, "conduction_spin_splitting_meV": 0, "conduction_spin_splitting_coefficient_α_eV_Å": 0}, "structure": {"cell": {"a": 10.041, "b": 5.819, "c": 5.914, "beta": 125}, "sites": [["Sr", "4i", 0.2456, 0, 0.7338], ["Ce", "2a", 0, 0, 0], ["Pt", "2d", 0, 0.5, 0.5], ["O", "4i", 0.2632, 0, 0.1808], ["O", "8j", 0.0455, 0.2599, 0.3088]], "relaxed_in": "r²SCAN", "starting_structure": "a calculated one, made by putting other elements into a structure from the Materials Project or the Crystallography Open Database and relaxing it with the learned potential PET-OMat"}, "ground_state": {"method": "r²SCAN", "program": "dft", "energy_above_hull_meV_per_atom": 6, "magnetic_order": "none"}, "notes_on_the_results": {"notes": ["Without the coupling, neither edge is a threefold level that lies clear of the other bands, so no split-off energy is given.", "The remaining notes are on the crystal's structure and ground state.", "The crystal lies 6 meV per atom above another structure of this formula, one from Alexandria in space group P2_1/c."]}, "run_times": {"this_property": ["r²SCAN+SOC single point with band energies (10 atoms, 4×4×4 k-mesh, with a search for the band edges over many further k-points): 12 s on 16 vCPUs (Intel Xeon)."]}}